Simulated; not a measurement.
{"title": "On ScF₃(100) at its fivefold site, one Sc atom takes 3 dmae in exchange for the surface's halide", "sort": "ligand exchange", "process": "A model of a step in thermal atomic layer etching. Materials and reagents are varied systematically, so this pair needn't be a known or workable etch.", "surface": "ScF₃(100) at its fivefold site. The reacting atom is one of the top Sc atoms, chosen for its low coordination. It starts with 5 F as neighbours, of which no F is terminal.", "notation": "Each energy is that of its equation's right side less the left, so it's negative where energy is released. What isn't in square brackets is a gas. dmae is 2-dimethylaminoethoxide.", "series": [{"series": "On fluorides and fluorinated surfaces, a metal atom takes 3 dmae in exchange for the surface's halide", "what_changes": "the surface", "here": "ScF₃(100) at its fivefold site"}, {"series": "On ScF₃(100) at its fivefold site, one Sc atom takes 3 of an anionic ligand in exchange for the surface's halide", "what_changes": "the ligand", "here": "dmae"}, {"series": "On ScF₃(100) at its fivefold site, one Sc atom takes one dmae after another", "what_changes": "their number", "here": 3}, {"series": "On fluorides and fluorinated surfaces, a metal atom takes as many dmae as its valence", "what_changes": "the surface", "here": "ScF₃(100) at its fivefold site"}], "method": {"slab": "The slab was cut from the crystal, at r²SCAN+rVV10's lattice, as a stoichiometric and nonpolar one whose ending the learned potential PET-MAD chose. Both its sides were relaxed in r²SCAN+rVV10 before its lowest atoms were held. For this record DFT relaxed all but the 35 held atoms of the slab's 120 (Sc₃₀F₉₀), in a periodic cell of 12.72 by 12.72 Å at 90° (1.62 nm²) that is 32.5 Å high.", "dft": "Plane-wave PAW DFT in our DFT code, with a cutoff of 570 eV (around which the plane waves fade out), the Γ point alone, Gaussian smearing of 0.02 eV and a dipole correction. Each gas is one molecule in a box, at the same cutoff. Structures were converged on r²SCAN+rVV10's own forces, to 0.03 eV/Å unless a doubt says otherwise, by our optimiser, in which a learned potential only chooses the next point. Each energy is then a single point with a search for lower electronic states, magnetic ones included. The values in HSE06-D3(BJ), rev-vdW-DF2, RPBE and ωB97M-V are such single points on r²SCAN+rVV10's structures, and not those methods' own minima or saddles. RPBE has no dispersion term, so can put a state that dispersion binds, as it does a large adsorbed molecule, far too high.", "search": "Each changed surface was searched with the potential PET-MAD-S 1.6, learned from r²SCAN without spin, with D3(BJ) added, in 480 to 624 relaxations from random starts, short hot dynamics, ligands placed anew and hops of anions. Only forms in which every ligand is whole and bonded to the reacting atom, and no other metal atom has moved by over 1.6 Å, were counted. Those counts include a deeper search, from new starts and with more moves of anions, for the surface with 2 dmae on its Sc atom and 2 F fewer, the surface with 3 dmae on its Sc atom and 3 F fewer and the surface without its Sc atom and 3 F. The vacancy was also searched without the limit on moves. More starts were then made from these states' forms and their relatives' (with other ligands, or more or fewer, on this slab or a like one), and most were first relaxed and ranked with a second learned potential. Such a start led DFT to the given form of [the surface with 2 dmae on its Sc atom and 2 F fewer], [the surface without its Sc atom and 3 F] and [the surface without its Sc atom and 3 F, with its other metal atoms free to change sites]. This record's counts and times leave out that ranking, and the starts that weren't kept. Molecules' shapes and spins were searched with the learned potential OrbMol-v2. DFT relaxed the lowest one or few of each, and its own lowest is given. A lower form may exist.", "crystal": "The bulk crystal is ScF₃ in the space group Pm-3m, relaxed in r²SCAN+rVV10, with a 5×5×5 mesh of k-points."}, "known_errors": ["This sort missed our check against the temperatures at which chlorosilanes and TiCl₄ begin to etch fluoride powders, which tests only an order. Over 17 cases, the energy of an atom's whole removal from one flat face in r²SCAN+rVV10 put 28 of 38 like pairs (74%) in the measured order, where the mark was 75% and chance gives 50%. Those cases rest on seven slabs, and no other ligand or sort of surface was tested.", "A search with twice the effort and another seed led DFT to a form of one of the changed surfaces over 0.1 eV lower in 11 of 46 repeated cases (by up to 1.33 eV). Those repeats were made without any deeper search. On halides, slabs with 1.5 to 2.1 times the atoms changed 12 cases' energies by 0.076 eV on average (2.1% of their mean size), and by at most 0.22. VASP, on the same structures and where it found the same total moments, changed 26 cases' energies by 0.035 eV on average (1.3% of their mean size), and by at most 0.18. A finer k-mesh changed 24 cases' energies by 0.007 eV on average (0.2% of their mean size), and by at most 0.08.", "With two or more ligands on the atom, one search alone can miss a far lower form. ", "Molecules and crystals passed our check of the changes between like cases, against measured or tabulated enthalpies, which include the vibrations that these energies lack. r²SCAN+rVV10's mean errors, with their shares of the enthalpies' mean size, were 0.17 eV (5%) for 19 sublimations of halides, 0.10 eV (9%) for 13 gaseous dimers and adducts, 0.31 eV (33%) for 9 gas reactions that each exchange two to four F for Cl (half of it from InF₃ alone) and 0.33 eV (35%) for 4 reactions that form gaseous acetylacetonates. In the first two groups its values mostly lie above the enthalpies. On r²SCAN+rVV10's structures the four shares were 4, 8, 50 and 52% in HSE06-D3(BJ); 11, 10, 39 and 46% in rev-vdW-DF2; 43, 42, 41 and 53% in RPBE; 4, 5, 35 and 24% in ωB97M-V.", "Energies are electronic ones, extrapolated to no smearing, with no zero-point, thermal or entropy terms and no spin–orbit coupling. They hold for this slab and coverage, and the slab's size wasn't varied for this case.", "These are differences between minima. No barrier was calculated, nor any decomposition of the ligands, and each gas is the one written molecule, though some would condense or form larger ones."], "doubts": ["Some of these results are doubtful; see the notes after them."], "values": [{"quantity": "energy to take up the last ligand from its acid", "definition": "[the surface with 2 dmae on its Sc atom and 2 F fewer] + Hdmae → [the surface with 3 dmae on its Sc atom and 3 F fewer] + HF", "eV": {"r²SCAN+rVV10": -0.35, "HSE06-D3(BJ)": -0.27, "rev-vdW-DF2": -0.16, "RPBE": 1.18, "ωB97M-V": -0.39}, "agreement": "The 4 methods with dispersion agree on the sign, and span 0.23 eV, or 66% of r²SCAN+rVV10's value. RPBE, without dispersion, has the opposite sign to r²SCAN+rVV10."}, {"quantity": "energy for the atom to leave with its ligands", "definition": "[the surface with 3 dmae on its Sc atom and 3 F fewer] → [the surface without its Sc atom and 3 F] + Sc(dmae)₃", "eV": {"r²SCAN+rVV10": 6.54, "HSE06-D3(BJ)": 6.9, "rev-vdW-DF2": 5.94, "RPBE": 3.6, "ωB97M-V": 6.72}, "agreement": "The 4 methods with dispersion agree on the sign, and span 0.96 eV, or 15% of r²SCAN+rVV10's value. RPBE, without dispersion, has the same sign as r²SCAN+rVV10."}, {"quantity": "energy for the atom to leave as its plain halide", "definition": "[the starting surface] → [the surface without its Sc atom and 3 F] + ScF₃", "eV": {"r²SCAN+rVV10": 5.04, "HSE06-D3(BJ)": 5.53, "rev-vdW-DF2": 4.78, "RPBE": 4.57, "ωB97M-V": 5.09}, "agreement": "The 4 methods with dispersion agree on the sign, and span 0.75 eV, or 15% of r²SCAN+rVV10's value. RPBE, without dispersion, has the same sign as r²SCAN+rVV10."}, {"quantity": "energy of the whole removal from this site", "definition": "[the starting surface] + 3 Hdmae → [the surface without its Sc atom and 3 F] + Sc(dmae)₃ + 3 HF", "eV": {"r²SCAN+rVV10": 4.91, "HSE06-D3(BJ)": 5.48, "rev-vdW-DF2": 4.81, "RPBE": 5.88, "ωB97M-V": 4.91}, "agreement": "The 4 methods with dispersion agree on the sign, and span 0.67 eV, or 14% of r²SCAN+rVV10's value. RPBE, without dispersion, has the same sign as r²SCAN+rVV10."}, {"quantity": "energy of the vacancy's healing", "definition": "[the surface without its Sc atom and 3 F] → [the surface without its Sc atom and 3 F, with its other metal atoms free to change sites]", "eV": {"r²SCAN+rVV10": -0.47, "HSE06-D3(BJ)": -0.46, "rev-vdW-DF2": -0.44, "ωB97M-V": -0.5}}, {"quantity": "energy of the whole removal from the bulk crystal", "definition": "[one Sc atom's share of the bulk crystal] + 3 Hdmae → Sc(dmae)₃ + 3 HF", "eV": {"r²SCAN+rVV10": 3.63, "HSE06-D3(BJ)": 3.64, "rev-vdW-DF2": 3.3, "RPBE": 3.79, "ωB97M-V": 3.6}, "agreement": "The 4 methods with dispersion agree on the sign, and span 0.34 eV, or 9% of r²SCAN+rVV10's value. RPBE, without dispersion, has the same sign as r²SCAN+rVV10."}], "notes": ["In the search for the surface with 2 dmae on its Sc atom and 2 F fewer, the learned potential met a form 0.27 eV below the given one, in which a ligand was no longer bonded to the reacting atom, and which DFT didn't calculate. That form was passed over, so the state may be metastable.", "With 2 dmae, 1 of the surface's own F has gone to a new site, and that state's energy includes this, on which the methods can differ much.", "With 3 dmae, 2 of the surface's own F have gone to new sites, and that state's energy includes this, on which the methods can differ much.", "The energies of leaving and removal are to the vacancy at the atom's own site. Adding the energy of healing gives them once its neighbours have moved. The healed form includes a wider rearrangement of the slab."], "states": {"about": "All of these are r²SCAN+rVV10's, unless a key names another method. An atom's number is its place in the cell, and a bonded neighbour is any atom within about 1.3 times the sum of the covalent radii. A slab's gap and edges are those of the whole thin slab at its k-points, surface states and underside included, so they aren't the material's own. Where a molecule has no bound empty level, its LUMO is a state of its box. The dipole is the whole cell's, and is positive where its positive end is on top. Numbers differ from state to state. Positions are those of the reacting atom, its ligands and their bonded neighbours, or of the atoms around a vacancy, with the vacuum along +z.", "each": [{"state": "the starting surface", "formula": "Sc₃₀F₉₀", "bonded_neighbours_Å": {"Sc23": "F70 1.92, F97 1.98, F98 1.99, F99 1.99, F92 1.99"}, "bonds_that_tie_it_to_the_surface_Å": {"Sc23": [1.92, 1.98, 1.99, 1.99, 1.99]}, "bader_charges_e": {"Sc23": 2.27}, "gap_eV": {"r²SCAN+rVV10": 5.96, "HSE06-D3(BJ)": 7.66}, "band_edges_from_the_vacuum_eV": {"r²SCAN+rVV10": {"highest_filled": -10.08, "lowest_empty": -4.12}, "HSE06-D3(BJ)": {"highest_filled": -11.18, "lowest_empty": -3.52}}, "dipole_e_Å": 0.01, "positions_Å": "Sc23 8.91 1.27 15.91; F70 8.82 1.41 13.99; F92 10.78 0.63 16.08; F97 9.55 3.12 16.28; F98 7.06 1.87 16.30; F99 8.31 -0.61 16.11"}, {"state": "the surface with 2 dmae on its Sc atom and 2 F fewer", "formula": "Sc₃₀C₈H₂₀N₂O₂F₈₈", "other_starts_relaxed_by_dft_lie_higher_by_eV": [0.07, 0.17, 0.3, 0.46], "bonded_neighbours_Å": {"Sc23": "F70 2.00, F97 2.01, F98 2.03, F92 2.05, O119 2.10, O135 2.20"}, "bonds_that_tie_it_to_the_surface_Å": {"Sc23": [2.0, 2.01, 2.03, 2.05]}, "ligands'_bonds_to_metal_atoms_Å": ["dmae: O119–Sc23 2.10, O119–Sc30 2.17, N122–Sc30 2.41", "dmae: O135–Sc23 2.20, O135–Sc26 2.10, N138–Sc26 2.33"], "rise_from_its_starting_place_Å": -0.09, "bader_charges_e": {"Sc23": 2.24, "O119": -1.24, "N122": -1.08, "O135": -1.22, "N138": -1.09, "sum over the ligands": -1.17}, "gap_eV": {"r²SCAN+rVV10": 4.65, "HSE06-D3(BJ)": 6.09}, "dipole_e_Å": 1.65}, {"state": "the surface with 3 dmae on its Sc atom and 3 F fewer", "formula": "Sc₃₀C₁₂H₃₀N₃O₃F₈₇", "other_starts_relaxed_by_dft_lie_higher_by_eV": [0.43, 0.46, 0.59, 0.66, 0.7], "bonded_neighbours_Å": {"Sc23": "F69 2.02, F90 2.06, F96 2.12, O150 2.11, O118 2.16, O134 2.18"}, "bonds_that_tie_it_to_the_surface_Å": {"Sc23": [2.02, 2.06, 2.12]}, "ligands'_bonds_to_metal_atoms_Å": ["dmae: O118–Sc23 2.16, O118–Sc30 2.12, N121–Sc30 2.45", "dmae: O134–Sc23 2.18, O134–Sc24 2.11, N137–Sc24 2.33", "dmae: O150–Sc22 2.11, O150–Sc23 2.11, N153–Sc22 2.33"], "rise_from_its_starting_place_Å": 0.11, "bader_charges_e": {"Sc23": 2.21, "O118": -1.24, "N121": -1.07, "O134": -1.22, "N137": -1.1, "O150": -1.21, "N153": -1.1, "sum over the ligands": -1.78}, "gap_eV": {"r²SCAN+rVV10": 4.7, "HSE06-D3(BJ)": 6.16}, "band_edges_from_the_vacuum_eV": {"r²SCAN+rVV10": {"highest_filled": -6.5, "lowest_empty": -1.8}, "HSE06-D3(BJ)": {"highest_filled": -7.28, "lowest_empty": -1.13}}, "dipole_e_Å": 2.05, "positions_Å": "Sc22 10.26 5.12 16.15; Sc23 9.21 1.26 16.01; Sc24 7.58 -2.39 16.16; Sc30 12.52 0.23 16.19; F69 8.73 1.13 14.06; F90 11.06 1.23 15.10; F96 7.23 2.00 16.14; O118 10.76 0.54 17.33; C119 10.73 -0.06 18.61; C120 12.00 0.31 19.33; N121 13.17 -0.09 18.53; C122 14.33 0.72 18.94; C123 13.47 -1.51 18.78; H124 10.62 -1.15 18.52; H125 9.87 0.31 19.20; H126 12.04 -0.14 20.34; H127 12.03 1.40 19.45; H128 15.20 0.46 18.34; H129 14.12 1.78 18.79; H130 14.57 0.55 20.00; H131 14.26 -1.85 18.11; H132 13.81 -1.65 19.82; H133 12.60 -2.13 18.62; O134 8.12 -0.46 16.79; C135 7.32 -0.14 17.94; C136 7.47 -1.22 18.99; N137 7.08 -2.54 18.43; C138 7.90 -3.61 19.03; C139 5.66 -2.82 18.69; H140 7.61 0.82 18.37; H141 6.27 -0.03 17.65; H142 6.88 -0.99 19.88; H143 8.52 -1.30 19.29; H144 7.81 -3.59 20.13; H145 8.95 -3.47 18.76; H146 7.54 -4.57 18.67; H147 5.34 -3.70 18.14; H148 5.50 -3.00 19.76; H149 5.05 -1.97 18.39; O150 9.60 3.21 16.73; C151 9.16 3.26 18.08; C152 10.26 3.89 18.92; N153 10.54 5.26 18.45; C154 9.54 6.21 18.97; C155 11.87 5.70 18.91; H156 8.98 2.25 18.47; H157 8.21 3.80 18.17; H158 11.17 3.30 18.77; H159 10.01 3.88 19.99; H160 9.58 6.24 20.06; H161 8.53 5.93 18.65; H162 9.78 7.19 18.58; H163 11.91 5.72 20.00; H164 12.64 5.03 18.54; H165 12.06 6.71 18.54"}, {"state": "Hdmae", "formula": "C₄H₁₁NO", "bonded_neighbours_Å": {"H1": "O2 0.97"}, "bader_charges_e": {"H1": 0.57, "O2": -1.14, "N5": -1.05}}, {"state": "HF", "formula": "HF", "bonded_neighbours_Å": {"H1": "F2 0.92"}, "bader_charges_e": {"H1": 0.72, "F2": -0.72}}, {"state": "the surface without its Sc atom and 3 F", "formula": "Sc₂₉F₈₇", "other_starts_relaxed_by_dft_lie_higher_by_eV": [0.4, 0.5, 0.62, 0.79], "bonded_neighbours_Å": {"Sc13": "F39 1.91, F69 2.00, F68 2.00, F70 2.00, F61 2.01", "Sc25": "F100 1.99, F109 2.03, F77 2.04, F90 2.04, F99 2.08, F101 2.21", "Sc23": "F97 2.00, F108 2.01, F95 2.02, F71 2.03, F92 2.11, F96 2.16", "Sc24": "F74 1.98, F98 2.00, F94 2.00, F108 2.13, F97 2.13, F99 2.14", "Sc28": "F86 2.00, F105 2.01, F106 2.03, F89 2.04, F109 2.11, F100 2.14", "F95": "Sc23 2.02, Sc22 2.11", "F90": "Sc25 2.04, Sc29 2.09"}, "gap_eV": {"r²SCAN+rVV10": 5.6, "HSE06-D3(BJ)": 7.32}, "dipole_e_Å": 0.18, "positions_Å": "Sc13 8.92 1.25 11.89; Sc23 7.74 -3.77 15.88; Sc24 6.18 -6.68 15.83; Sc25 3.96 2.60 15.89; Sc28 1.01 4.07 15.81; F90 2.55 1.25 15.30; F95 9.05 -5.18 15.27"}, {"state": "Sc(dmae)₃", "formula": "ScC₁₂H₃₀N₃O₃", "other_starts_relaxed_by_dft_lie_higher_by_eV": [0.06], "bonded_neighbours_Å": {"Sc1": "O18 1.98, O34 1.98, O2 2.00, N5 2.38, N21 2.46, N37 2.59"}, "bader_charges_e": {"Sc1": 2.04, "O2": -1.24, "N5": -1.08, "O18": -1.23, "N21": -1.07, "O34": -1.23, "N37": -1.06}, "homo_lumo_gap_eV": {"r²SCAN+rVV10": 4.88, "HSE06-D3(BJ)": 5.37}, "positions_Å": "Sc1 9.94 9.93 10.05; O2 8.28 11.04 9.94; C3 7.02 10.48 9.83; C4 7.12 8.96 9.67; N5 8.16 8.45 10.58; C6 7.75 8.58 11.98; C7 8.48 7.05 10.29; H8 6.46 10.87 8.96; H9 6.40 10.72 10.71; H10 7.46 8.72 8.65; H11 6.16 8.46 9.84; H12 6.85 7.99 12.19; H13 7.54 9.62 12.20; H14 8.57 8.24 12.61; H15 7.61 6.40 10.47; H16 8.81 6.96 9.26; H17 9.30 6.74 10.94; O18 10.20 8.75 8.49; C19 10.38 9.19 7.19; C20 10.19 10.70 7.14; N21 10.90 11.33 8.27; C22 12.35 11.14 8.14; C23 10.57 12.76 8.28; H24 9.65 8.73 6.49; H25 11.38 8.92 6.80; H26 9.13 10.94 7.26; H27 10.54 11.13 6.18; H28 12.72 11.52 7.18; H29 12.59 10.08 8.23; H30 12.85 11.68 8.94; H31 10.82 13.23 7.32; H32 9.51 12.88 8.48; H33 11.14 13.26 9.06; O34 10.98 9.10 11.51; C35 11.16 9.62 12.78; C36 10.43 10.95 12.91; N37 10.66 11.78 11.71; C38 12.07 12.17 11.65; C39 9.82 12.97 11.80; H40 10.79 8.95 13.57; H41 12.24 9.75 13.00; H42 9.36 10.77 12.97; H43 10.73 11.49 13.82; H44 12.69 11.29 11.48; H45 12.22 12.87 10.83; H46 12.40 12.66 12.58; H47 8.77 12.67 11.77; H48 10.03 13.55 12.71; H49 10.00 13.62 10.94"}, {"state": "ScF₃", "formula": "ScF₃", "bonded_neighbours_Å": {"Sc1": "F3 1.84, F4 1.84, F2 1.84"}, "bader_charges_e": {"Sc1": 2.16, "F4": -0.72}}, {"state": "the surface without its Sc atom and 3 F, with its other metal atoms free to change sites", "formula": "Sc₂₉F₈₇", "other_starts_relaxed_by_dft_lie_higher_by_eV": [0.77, 0.79, 0.99, 1.0, 1.0, 1.1, 1.26], "bonded_neighbours_Å": {"Sc29": "F69 1.92, F96 1.96, F97 2.02, F91 2.02, F95 2.12", "F95": "Sc22 2.11, Sc29 2.12", "F69": "Sc29 1.92, Sc13 2.10", "F97": "Sc29 2.02, Sc23 2.17", "F96": "Sc29 1.96, Sc25 2.12", "F91": "Sc29 2.02, Sc26 2.12", "Sc26": "F81 1.95, F103 2.03, F104 2.04, F98 2.08, F109 2.09, F91 2.12", "Sc21": "F63 1.96, F105 2.04, F93 2.07, F107 2.10, F108 2.10, F92 2.10"}, "gap_eV": {"r²SCAN+rVV10": 5.53, "HSE06-D3(BJ)": 7.13}, "dipole_e_Å": 1.14}]}, "notes_on_the_results": {"doubts": ["In the surface with 2 dmae on its Sc atom and 2 F fewer the ligands come within 2.2 Å of their periodic images, so its energy is that of a crowded layer.", "In the surface with 3 dmae on its Sc atom and 3 F fewer the ligands come within 2.2 Å of their periodic images, so its energy is that of a crowded layer.", "In the surface without its Sc atom and 3 F, 3 atoms that lay over 6 Å from the site have moved by over 0.9 Å, so its energy includes a wider rearrangement, and may depend on the cell.", "Against the bulk crystal the vacancy costs 1.28 eV in r²SCAN+rVV10 but 1.83 in HSE06-D3(BJ), so its form may be peculiar to the former."]}, "run_times": ["r²SCAN+rVV10 relaxation in our DFT code, with the learned potential PET-MAD choosing the steps, 26 runs (116 to 165 atoms): 44 to 514 s each on 16 vCPUs (AMD EPYC, AMD EPYC 9755, Intel Xeon).", "r²SCAN+rVV10 single point in our DFT code, with a search for lower electronic states, 26 runs (116 to 165 atoms): 87 to 503 s each on 16 vCPUs (AMD EPYC, AMD EPYC 9755, Intel Xeon).", "search for low forms with the learned potential PET-MAD and D3(BJ), 7 runs (116 to 165 atoms): 1,313 to 8,789 s each on 16 vCPUs (AMD EPYC, Intel Xeon).", "search for low forms with the learned potential PET-MAD and D3(BJ), 3 runs (116 to 120 atoms): 1,536 to 3,007 s each on 32 vCPUs (AMD EPYC).", "rev-vdW-DF2 single point in our DFT code, with a search for lower electronic states, 5 runs (116 to 165 atoms): 55 to 188 s each on 16 vCPUs (AMD EPYC, AMD EPYC 9755).", "RPBE single point in our DFT code, with a search for lower electronic states, 5 runs (116 to 165 atoms): 38 to 146 s each on 16 vCPUs (AMD EPYC, AMD EPYC 9755).", "HSE06-D3(BJ) single point in our DFT code, with a search for lower electronic states, 5 runs (116 to 165 atoms): 18 to 27 s each on one H100.", "ωB97M-V single point in our DFT code, with a search for lower electronic states (120 atoms): 54 s on one H200.", "ωB97M-V single point in our DFT code, with a search for lower electronic states, 4 runs (116 to 165 atoms): 52 to 68 s each on one H100.", "search for a molecule's low forms with the learned potential OrbMol-v2, 4 runs (2 to 49 atoms): 13 to 341 s each on 8 vCPUs (AMD EPYC).", "r²SCAN+rVV10 relaxation of a molecule in our DFT code, with the learned potential OrbMol-v2 choosing the steps, 5 runs (2 to 49 atoms): 12 to 150 s each on 16 vCPUs (AMD EPYC, Intel Xeon).", "r²SCAN+rVV10 single point of a molecule in our DFT code, with a search for lower electronic states, 3 runs (2 to 17 atoms): 32 to 51 s each on 8 vCPUs (AMD EPYC).", "rev-vdW-DF2 single point of a molecule in our DFT code, with a search for lower electronic states, 3 runs (2 to 17 atoms): 18 to 31 s each on 8 vCPUs (AMD EPYC).", "RPBE single point of a molecule in our DFT code, with a search for lower electronic states, 3 runs (2 to 17 atoms): 9 to 18 s each on 8 vCPUs (AMD EPYC).", "HSE06-D3(BJ) single point of a molecule in our DFT code, with a search for lower electronic states (17 atoms): 17 s on one H200.", "ωB97M-V single point of a molecule in our DFT code, with a search for lower electronic states (17 atoms): 19 s on one H200.", "HSE06-D3(BJ) single point of a molecule in our DFT code, with a search for lower electronic states, 2 runs (2 to 4 atoms): 19 to 24 s each on 8 vCPUs (AMD EPYC).", "ωB97M-V single point of a molecule in our DFT code, with a search for lower electronic states, 2 runs (2 to 4 atoms): 60 to 66 s each on 8 vCPUs (AMD EPYC).", "r²SCAN+rVV10 single point of a molecule in our DFT code, with a search for lower electronic states, 2 runs (49 atoms): 81 to 87 s each on 16 vCPUs (AMD EPYC).", "rev-vdW-DF2 single point of a molecule in our DFT code, with a search for lower electronic states (49 atoms): 43 s on 16 vCPUs (AMD EPYC).", "RPBE single point of a molecule in our DFT code, with a search for lower electronic states (49 atoms): 61 s on 16 vCPUs (Intel Xeon).", "HSE06-D3(BJ) single point of a molecule in our DFT code, with a search for lower electronic states (49 atoms): 282 s on 16 vCPUs (Intel Xeon).", "a run of our DFT code that needed more memory (49 atoms): 565 s on 16 vCPUs (Intel Xeon).", "ωB97M-V single point of a molecule in our DFT code, with a search for lower electronic states (49 atoms): 200 s on 32 vCPUs (AMD EPYC).", "r²SCAN+rVV10 single point of the bulk crystal in our DFT code, with a search for lower electronic states (4 atoms): 5 s on 16 vCPUs (AMD EPYC).", "rev-vdW-DF2 single point of the bulk crystal in our DFT code, with a search for lower electronic states (4 atoms): 4 s on 16 vCPUs (AMD EPYC).", "RPBE single point of the bulk crystal in our DFT code, with a search for lower electronic states (4 atoms): 5 s on 16 vCPUs (AMD EPYC).", "HSE06-D3(BJ) single point of the bulk crystal in our DFT code, with a search for lower electronic states (4 atoms): 13 s on one H200.", "ωB97M-V single point of the bulk crystal in our DFT code, with a search for lower electronic states (4 atoms): 16 s on one H200."]}